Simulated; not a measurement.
{"material": "amorphous Ti₅₀Zr₃₅Ta₁₅ oxide", "nominal_atomic_percent": {"O": 67.48, "Ta": 4.88, "Ti": 16.26, "Zr": 11.38}, "how_its_cells_were_made": "The learned potential PET-MAD-S 1.6 cooled 6 melts of about 100 atoms (starting temperature 3500 to 4200 K) at 77 to 230 K/ps, with its pressure corrected to DFT's, to 45% of their starting temperature, and then to 300 K in a few ps. VASP, in r²SCAN+rVV10 without spin, then relaxed each glass's atoms and volume at 0 K. Springs kept the hot anions from pairing. So fast a quench leaves more disorder than a real glass has, and the composition may really crystallise or unmix.", "cell": "Number 2 of 6. One cell's values scatter about the glass's.", "atoms_in_the_cell": {"O": 69, "Ta": 6, "Ti": 16, "Zr": 11}, "structure": {"method": "A learned potential's quench, last relaxed in r²SCAN+rVV10 by our DFT code.", "cubic_cell_side_angstrom": 10.67, "positions_angstrom": {"O": [[3.15, 1.21, 7.65], [1.13, 8.82, 6.28], [6.56, 0.52, 3.85], [6.61, 0.09, 6.41], [5.51, 5.9, 3.8], [9.95, 4.58, 6.39], [3.88, 0.01, 2.44], [4.54, 9.41, 5.33], [1.3, 10.27, 1.39], [3.87, 6.93, 6.7], [7.47, 2.71, 6.87], [10.23, 8.26, 0.31], [4.81, 1.61, 5.66], [4.37, 3.44, 2.19], [1.06, 4.73, 3.82], [5.06, 7.27, 0.78], [7.72, 2.93, 0.11], [0.85, 10.0, 8.94], [2.44, 0.41, 5.42], [6.5, 4.95, 1.07], [8.95, 1.0, 8.12], [1.16, 4.51, 9.1], [3.58, 4.1, 4.86], [2.81, 8.0, 1.41], [8.47, 9.8, 4.85], [8.81, 9.13, 7.23], [0.48, 7.09, 2.52], [10.53, 0.26, 6.14], [2.13, 6.7, 4.88], [6.23, 3.15, 4.29], [3.13, 3.77, 7.48], [6.05, 5.17, 6.6], [6.44, 7.95, 6.24], [6.75, 1.08, 9.41], [4.58, 6.4, 9.03], [10.08, 3.7, 1.22], [7.23, 7.11, 8.73], [0.27, 1.33, 3.17], [3.54, 4.45, 10.26], [3.14, 9.42, 7.32], [1.0, 1.87, 10.31], [8.69, 1.73, 2.25], [8.75, 1.78, 4.96], [5.98, 1.7, 1.43], [9.07, 5.54, 10.06], [4.13, 1.84, 10.08], [2.9, 2.03, 3.78], [5.47, 9.88, 8.31], [5.85, 10.0, 0.55], [8.48, 9.94, 2.12], [9.59, 0.88, 0.19], [6.06, 3.73, 9.03], [10.01, 7.19, 5.16], [1.15, 2.77, 5.77], [8.14, 9.57, 9.74], [0.77, 1.75, 7.94], [1.13, 6.01, 7.07], [8.59, 5.77, 2.36], [2.55, 8.78, 3.85], [2.97, 5.61, 2.05], [7.85, 7.57, 0.81], [2.23, 6.95, 9.83], [10.57, 9.57, 3.72], [9.31, 3.49, 8.5], [9.96, 7.07, 8.51], [5.42, 8.53, 2.91], [7.7, 7.78, 3.53], [3.48, 9.74, 10.35], [1.72, 2.89, 1.69]], "Ta": [[1.57, 10.65, 7.06], [5.83, 6.77, 7.54], [8.5, 4.62, 0.88], [9.23, 0.43, 3.56], [10.28, 5.22, 8.3], [2.56, 3.88, 2.96]], "Ti": [[4.46, 9.09, 1.48], [6.85, 1.76, 5.46], [2.88, 2.5, 5.84], [2.11, 7.07, 3.03], [3.58, 6.32, 0.24], [5.36, 4.63, 4.97], [4.87, 0.08, 9.83], [10.47, 0.81, 9.29], [7.64, 10.21, 8.07], [0.45, 5.76, 5.31], [4.59, 10.62, 6.69], [8.68, 7.73, 9.79], [9.94, 8.98, 5.74], [0.03, 2.04, 1.37], [2.93, 8.28, 5.72], [7.48, 2.75, 8.79]], "Zr": [[5.42, 3.35, 0.32], [4.94, 1.67, 3.17], [2.52, 2.74, 9.2], [6.5, 6.74, 2.21], [6.55, 9.13, 4.59], [1.47, 8.87, 10.67], [9.86, 2.41, 6.6], [9.35, 7.99, 2.28], [2.84, 5.69, 8.14], [1.93, 0.01, 3.28], [7.63, 0.63, 0.75]]}}, "density": {"method": "The volume that VASP's r²SCAN+rVV10 gave after the learned potential's quench.", "known_error": "It was 4% from the measured density (root mean square) in 45 oxide glasses and dense films.", "g_per_cm3": 5.41}, "thermal_conductivity": {"method": "Calculated by the harmonic theory of Allen and Feldman, in r²SCAN+rVV10 without spin, by our plane-wave PAW DFT code. That relaxed the cell's atoms again at its volume, to 0.003 eV/Å, and found its force constants by perturbation theory, at 500 eV and Γ. They were interpolated to 4×4×4 wavevectors, with the long-ranged forces of the Born charges. A mode's diffusivity sums its couplings to the others by the heat flux, and we gave that sum's delta function a Gaussian's standard deviation of 1.2 meV, which is four spacings of the lower half of the modes. The modes have Bose–Einstein statistics, and the structure is frozen at every temperature. Anharmonicity, the long free paths of sound waves, any electrons' heat and a film's interfaces are left out.", "known_error": "It usually reads low, and it failed its check on films. For about 55 bulk oxide glasses at room temperature, it gave a median 0.8 of the measured value, and 0.65 to 1.1 for eight in ten. About a quarter of those were measured as diffusivities, which we multiplied by our own heat capacities. For 19 oxide and nitride films the median was 0.8 too, but that range was 0.5 to 1.6, and it predicted the changes between one laboratory's films no better than assuming none. In–Zn and In–Ga–Zn oxides read 0.45 to 0.75, and no oxide of Hf or Zr could be checked. Other temperatures are nearly unchecked, and the cold values can be much lower still, as Si₃N₄'s was at 100 K.", "at_300_k_w_per_m_k": 0.96, "along_x_y_and_z_at_300_k_w_per_m_k": [0.965, 0.903, 1.01], "by_temperature_w_per_m_k": {"100 K": 0.433, "150 K": 0.632, "200 K": 0.779, "250 K": 0.884, "300 K": 0.96, "400 K": 1.05, "500 K": 1.11, "600 K": 1.14}}, "dielectric_response": {"method": "Perturbation theory in r²SCAN+rVV10 by our DFT code, on a shifted 2×2×2 mesh, with the ions' part from the harmonic modes at Γ. One soft mode can dominate that part in a cell.", "known_error": "These weren't themselves checked against measurements. In 356 oxide cells both constants were a median 2% above those of a method in VASP, whose static constant erred by about 25% against measured oxides. That one was 1.6 to 1.8 times too high for five of nine films with much La or Zr, and only 0.4 to 0.6 of the four highest measured constants, those of Nb₂O₅, SrTa₂O₆, LaLuO₃ and a bismuth borate.", "electronic_dielectric_constant": 5.1, "static_dielectric_constant": 23.9, "mean_born_charges_e": {"O": -2.57, "Ta": 5.91, "Ti": 5.05, "Zr": 5.55}}, "notes_on_the_results": {"remarks": ["1 of the 6 melts showed Bragg peaks at first, and ended amorphous only when cooled again, faster."]}, "run_times": ["r²SCAN+rVV10 relaxation, perturbation theory with a field and Allen–Feldman sums in our DFT code (102 atoms): 584 s on 16 vCPUs (AMD EPYC)."]}